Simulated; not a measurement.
{"formula": "Ca2Fe2Si5O14(OH)", "space_group": "P-1", "property": "effective masses", "method": {"name": "r²SCAN+U without spin–orbit coupling or phonons, as the bare bands' conductivity masses, averaged over each edge's carriers at 300 K", "program": "The DFT code and BoltzTraP2 26.3.1"}, "notes": ["A carrier's mass is the harmonic mean over directions.", "The distance to the next band is the least at one k-point, among the states within 0.1 eV of the edge.", "The moments are held in their order, which a real crystal may have lost at 300 K. Another order, even of nearly the same energy, can halve or double a heavy mass.", "Values are capped at 50 mₑ. A heavier mass is only rough, and the interpolation's noise can make it far too light.", "These masses can depend strongly on the U, and with the same U two codes differed by a quarter in one of our tests. Real carriers in such a crystal may hop as small polarons, which are left out.", "The remaining notes are on the crystal's structure and ground state.", "In our tests on oxides, the gap in r²SCAN with a U missed measured ones by 0.5 eV on average, and was about as often too wide as too narrow.", "r²SCAN+U can choose the wrong magnetic order, or give one to a crystal that really has none."], "caution": "Some of these results are doubtful; see the notes after them.", "structure": {"cell": {"a": 6.716, "b": 7.475, "c": 11.619, "alpha": 104.12, "beta": 91.69, "gamma": 93.82}, "sites": [["Ca", "2i", 0.1414, 0.2806, 0.4421], ["Ca", "2i", 0.3008, 0.7387, 0.022], ["Fe", "2i", 0.0588, 0.0952, 0.1438], ["Fe", "2i", 0.1842, 0.5467, 0.7355], ["H", "2i", 0.4772, 0.3865, 0.5951], ["Si", "2i", 0.1063, 0.8272, 0.3352], ["Si", "2i", 0.211, 0.3063, 0.9464], ["Si", "2i", 0.3106, 0.4877, 0.2144], ["Si", "2i", 0.341, 0.7875, 0.553], ["Si", "2i", 0.4256, 0.9605, 0.8142], ["O", "2i", 0.0281, 0.1794, 0.9776], ["O", "2i", 0.0564, 0.0105, 0.2971], ["O", "2i", 0.082, 0.3041, 0.6423], ["O", "2i", 0.1251, 0.3731, 0.2564], ["O", "2i", 0.1571, 0.4691, 0.8854], ["O", "2i", 0.1833, 0.6298, 0.5793], ["O", "2i", 0.2263, 0.8955, 0.467], ["O", "2i", 0.2488, 0.8163, 0.8395], ["O", "2i", 0.2502, 0.7045, 0.2366], ["O", "2i", 0.3395, 0.4261, 0.0696], ["O", "2i", 0.3643, 0.0483, 0.1201], ["O", "2i", 0.3727, 0.1775, 0.8711], ["O", "2i", 0.4352, 0.9332, 0.6713], ["O", "2i", 0.4655, 0.3026, 0.5124], ["O", "2i", 0.4786, 0.5204, 0.7192]], "relaxed_in": "r²SCAN+U (U = 2.5 eV on Fe)", "starting_structure": "a calculated one from the Materials Project"}, "values": {"electron_mass_mₑ": "over 50", "electron_masses_by_direction_mₑ": {"along [101]": "over 50", "at 33° from the normal to the bc plane": "over 50", "at 16° from the normal to the ac plane": "over 50"}, "electron_density_of_states_mass_mₑ": 22, "effective_density_of_conduction_states_at_300_K_per_cm3": 2.7e+21, "distance_to_the_next_conduction_band_of_its_spin_eV": 0.0, "hole_mass_mₑ": "over 50", "hole_masses_by_direction_mₑ": {"at 11° from a": "over 50", "at 15° from b": "over 50", "normal to the ab plane": "over 50"}, "hole_density_of_states_mass_mₑ": 17, "effective_density_of_valence_states_at_300_K_per_cm3": 1.8e+21, "distance_to_the_next_valence_band_of_its_spin_eV": 0.04}, "ground_state": {"method": "r²SCAN+U", "program": "dft", "energy_above_hull_meV_per_atom": 1, "magnetic_order": "antiferromagnetic"}, "notes_on_the_results": {"notes": ["Electrons: 140 mₑ along [101], 6100 at 33° from the normal to the bc plane and 11000 at 16° from the normal to the ac plane, with a harmonic mean of 400. Their density-of-states mass, with all bands and valleys, is 22.5 mₑ. At the edge's own wavevector, the next band of its spin lies 0.02 eV higher. Among the states within 0.1 eV of the edge, that vertical distance falls to zero.", "Holes: 520 mₑ at 11° from a, 3600 at 15° from b and 41000 normal to the ab plane, with a harmonic mean of 1300. Their density-of-states mass, with all bands and valleys, is 17.4 mₑ. At the edge's own wavevector, the next band of its spin lies 0.05 eV lower. Among the states within 0.1 eV of the edge, that vertical distance falls to about 0.04 eV.", "The magnetic cell is twice as large as the crystal's primitive cell. That folds the bands, so the next band can be the same one, brought from another wavevector."], "on_the_method": {"known_error": "We have no test on magnets or on bands as narrow as its electrons' and holes', whose masses depend strongly on the functional and the U, and whose real carriers often hop as small polarons."}}, "run_times": {"this_property": ["r²SCAN+U single point with band energies, 6 runs (100 atoms, 45 k-points, spin-polarised): from 2.6 min (bands at 26 k-points) to 9.2 min (bands at 160 k-points) on 16 vCPUs (AMD EPYC), summing to 39 min.", "BoltzTraP2, band interpolation and Boltzmann transport (100 atoms, 16 bands, 26 irreducible k-points): 3 s on 4 vCPUs (AMD EPYC).", "Together these used 10 vCPU-hours."]}}